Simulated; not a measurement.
{"formula": "BaCu2GeS4", "space_group": "P3_121", "property": "point defect", "of": {"defect": "F on S's site", "site": ["S", "6c", 0.0461, 0.5306, 0.0528]}, "method": {"name": "HSE06 supercell at one k-point, with the atoms held where r²SCAN left them after a search in PBEsol, and corrected for its size", "program": "VASP 6.6.1, with our DFT code for the band gap and the permittivities, and pydefect 0.10.1 for the correction"}, "notes": ["Only the nearest neighbours are listed, so longer bonds may be left out.", "The remaining notes are on the crystal's structure and ground state.", "A measured crystal that otherwise matches it is reported with a distortion to a lower symmetry, which the calculated one lacks.", "r²SCAN puts Cu's and Ag's filled d levels too high, so such a compound's gap is typically 0.6 to 1.1 eV too narrow, and can close."], "structure": {"cell": {"a": 6.229, "c": 15.446}, "sites": [["Ba", "3a", 0.4318, 0, "1/3"], ["Cu", "6c", 0.0684, 0.4218, 0.4221], ["Ge", "3b", 0.2886, 0, "5/6"], ["S", "6c", 0.0461, 0.5306, 0.0528], ["S", "6c", 0.0944, 0.7632, 0.498]], "relaxed_in": "r²SCAN", "starting_structure": "a measured one from the Crystallography Open Database"}, "values": {"host_band_gap_eV": 2.39, "stable_charges": [1, -1], "transition_levels": [{"charges": "+1/-1", "above_valence_band_eV": 1.39, "below_conduction_band_eV": 1.0}]}, "ground_state": {"method": "r²SCAN", "program": "our DFT code", "energy_above_hull_meV_per_atom": 0, "magnetic_order": "none"}, "notes_on_the_results": {"notes": ["Charges from +1 to −1 were calculated, in a supercell of 72 atoms whose images lie 10.8 Å apart. There, at one mean-value k-point, away from Γ, VASP relaxed 13 defect structures with PBEsol, and then, with r²SCAN, the best at each charge that the defect held. A relaxation stops, often at its first step in the second functional, once it is predicted to gain under 4 meV more in the first or 8 meV in the second, and that gain is counted. One that runs out of steps may have up to 50 meV left. The size correction (after Kumagai and Oba) uses a static permittivity of 10.3 to 10.4 by axis. Of two sites it is on the one that is lowest at a charge of +1, by 0.10 eV in PBEsol. Its other charges were started only there, and on another site its levels may differ.", "VASP then ran HSE06 on three of the defect's structures and on the perfect cell, with the atoms held. Those are the states that were stable in r²SCAN or might become so, and the hybrid hasn't tested any other charge. The valence-band top is the perfect cell's highest level, moved by r²SCAN's step from its k-point to the true top, and the gap of 2.4 eV is HSE06's by our DFT code.", "As the Fermi level rises through the gap, the defect's charge goes from +1 to −1. (+1/−1) lies 1.39 eV above the valence-band top and 1.00 eV below the conduction-band bottom. It takes more than one electron at once (negative U), and there the charge 0 lies 0.46 eV higher.", "Counting from the valence-band top, the study from r²SCAN's energies, in the same gap, has (+1/−1) at 1.29 eV.", "At a charge of +1, it has 1 Ge at 1.83 Å, where S had 1 Ge at 2.24 Å, 2 Cu at 2.33 to 2.39 Å and 1 Ba at 3.21 Å (of which 1 Ba is now 3.48 Å away and 2 Cu are now 3.14 to 3.22 Å away), and lies 0.6 Å off the site. At a charge of −1, it has 1 Cu at 1.99 Å and 1 Ba at 2.46 Å, where S had 1 Ge at 2.24 Å, 2 Cu at 2.33 to 2.39 Å and 1 Ba at 3.21 Å (of which 1 Cu is now 3.46 Å away and 1 Ge is now 3.03 Å away), and lies 1.4 Å off the site.", "The remaining notes are on the crystal's structure and ground state.", "The crystal's relaxation began in space group P3_1 with 24 atoms in the primitive cell, and ended within 0.03 Å of the higher symmetry of space group P3_121."], "on_the_method": {"known_error": "Twenty donors' levels were 0.13 eV from measured ones on average, but the eight deeper than 0.1 eV were 0.3 off and the worst 1.2."}}, "run_times": {"this_property": ["Our DFT code, r²SCAN single point (24 atoms, 36 k-points): 27 s on 4 vCPUs (Intel Xeon Platinum 8259CL).", "Our DFT code, HSE06 single point with band energies (24 atoms, 36 k-points, bands at 1 k-point): 4.3 min on 16 vCPUs (AMD EPYC).", "Our DFT code, r²SCAN single point with band energies (24 atoms, 50 k-points, bands at 4 k-points): 38 s on 4 vCPUs (Intel Xeon Platinum 8488C).", "Our DFT code, r²SCAN DFPT Γ-point phonons, permittivity and Born charges with their ground state (24 atoms, 50 k-points, further k-points of its own for the field's response): 4.0 min on 16 vCPUs (AMD EPYC).", "pydefect, finite-size charge corrections, 14 runs: 2 to 3 s each on 4 vCPUs (AMD EPYC), summing to 31 s.", "Its runs, timed or not, include those on the perfect crystal, and the semilocal search for the defect's structures."]}}